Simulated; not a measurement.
{"formula": "Cu2ZnGeS4", "space_group": "I-4", "property": "point defect", "of": {"defect": "N on S's site"}, "method": {"name": "r²SCAN supercell at one k-point, searched from several starting structures in PBEsol, corrected for its size, and set against HSE06's band edges", "program": "VASP 6.6.1, with our DFT code for the band edges and the permittivity, and pydefect 0.10.1 for the correction", "known_error": "Twenty-four acceptors' levels were 0.26 eV from measured ones on average, and mostly too deep; formation energies were 0.5 eV off for Schottky and Frenkel pairs, nearly all in halides, and a like calculation of neutral oxygen vacancies was 0.8 eV off."}, "notes": ["Charges from +1 to −1 were calculated, in a supercell of 48 atoms whose images lie 9.9 Å apart. There, at one mean-value k-point, away from Γ, VASP relaxed eight defect structures with PBEsol, and then, with r²SCAN, the best at each charge that the defect held. A relaxation stops, often at its first step in the second functional, once it is predicted to gain under 4 meV more in the first or 8 meV in the second, and that gain is counted. One that runs out of steps may have up to 50 meV left. The size correction (after Kumagai and Oba) uses a static permittivity of 10.3 to 10.7 by axis.", "N₂ is taken as no richer than at 1000 K and 1 bar, and all else is at 0 K.", "The remaining notes are on the crystal's structure and ground state.", "r²SCAN puts Cu's and Ag's filled d levels too high, so such a compound's gap is typically 0.6 to 1.1 eV too narrow, and can close."], "caution": "Some of these results are doubtful; see the notes after them.", "values": {"host_band_gap_eV": 1.9, "stable_charges": [0, -1], "transition_levels": [{"charges": "0/-1", "above_valence_band_eV": 0.1, "below_conduction_band_eV": 1.81, "kind": "probably a shallow acceptor"}], "formation_energy_with_fermi_level_at_valence_band_top_eV": {"0": 2.96, "-1": 3.05}, "formation_energy_with_fermi_level_in_mid_gap_eV": 2.1, "growth_for_these_energies": {"favours_the_defect": "most", "chemical_potentials_from_elements_at_0_K_eV": {"N": -1.03, "S": -0.83}, "in_equilibrium_with": ["elemental Ge", "N₂ gas at 1000 K and 1 bar", "solid ZnS from the Materials Project", "solid Cu₃GeS₄ from Alexandria"]}, "unpaired_electrons": {"0": 1, "-1": 0}}, "structure": {"cell": {"a": 5.308, "c": 10.526}, "sites": [["Cu", "2a", 0, 0, 0], ["Cu", "2c", 0, 0.5, 0.25], ["Zn", "2b", 0, 0, 0.5], ["Ge", "2d", 0, 0.5, 0.75], ["S", "8g", 0.2423, 0.2501, 0.8729]], "relaxed_in": "r²SCAN", "starting_structure": "a calculated one from the Materials Cloud three-dimensional crystals database, as copied in the data set Massive Atomic Diversity"}, "ground_state": {"method": "r²SCAN", "program": "our DFT code", "energy_above_hull_meV_per_atom": 0, "magnetic_order": "none"}, "notes_on_the_results": {"notes": ["Aligned by the mean electrostatic potential, HSE06's valence-band top lies 0.68 eV below r²SCAN's, and its conduction-band bottom 0.18 eV above r²SCAN's, whose gap is 1.05 eV with the supercell's settings. Unless it is said below, a deep level stays put while those edges move, so its depth changes by that edge's shift.", "At a charge of 0 the hole has a wide orbital made of the band's own states, so that hole's energy is counted from the valence-band top, and moves with it from r²SCAN to HSE06.", "At a charge of −1, it has 1 Ge at 1.83 Å, 1 Zn at 1.96 Å and 2 Cu at 1.98 to 2.01 Å, where S had 1 Ge at 2.26 Å, 2 Cu at 2.29 Å and 1 Zn at 2.33 Å. At a charge of 0, with one unpaired electron and 46% of the atoms' spin on two Cu and one N, it has 1 Ge at 1.85 Å, 2 Cu at 1.98 Å and 1 Zn at 1.97 Å, where S had 1 Ge at 2.26 Å, 2 Cu at 2.29 Å and 1 Zn at 2.33 Å.", "With the Fermi level at the valence-band top, the formation energy is 4.50 eV at a charge of +1. By these runs that charge is never stable, and in a larger cell the defect may not keep it.", "The level (0/−1) is probably shallow, since nearly all of its depth is the correction for the cell's size. Only the nearest neighbours are listed, so longer bonds may be left out."]}, "run_times": {"this_property": ["Our DFT code, r²SCAN single point (8 atoms, 75 k-points): 6 s on 4 vCPUs (AMD EPYC).", "Our DFT code, HSE06 single point with band energies (8 atoms, 5×5×5 k-mesh, bands at 1 k-point): 59 s on 16 vCPUs (AMD EPYC).", "Our DFT code, r²SCAN single point with band energies (8 atoms, 128 k-points, bands at 4 k-points): 8 s on 4 vCPUs (AMD EPYC).", "Our DFT code, r²SCAN DFPT Γ-point phonons, permittivity and Born charges with their ground state (8 atoms, 144 k-points, 9×9×9 k-mesh for the density and further k-points of its own for the field's response): 57 s on 16 vCPUs (AMD EPYC).", "pydefect, finite-size charge corrections, 7 runs: 2 to 3 s each on 4 vCPUs, summing to 16 s.", "Its runs, timed or not, include those on the perfect crystal, and any on an element, but not those behind its hull of competing phases."]}}